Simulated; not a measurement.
{"material": "In(101) on V₂C(111) (ζ-Fe₂N structure)", "family": "metal films on conducting carbides and nitrides", "design": {"metal": "In(101)", "substrate": "V2C(111)"}, "interface": "In(101) on V₂C(111) (ζ-Fe₂N structure)", "metal_structure": "body-centred tetragonal", "model": "A clean film on a clean face, at 0 K. It is strained to a common cell with at least six of its atoms to a layer, and never to a smaller one or a multiple of that, even where the two lattices match, so it usually meets the face at many different sites. The work of adhesion is the work to part them, or twice the metal's surface energy if that is less. The contact angle follows from it by the Young–Dupré equation.", "method": "r²SCAN+rVV10 with PAW at 450 eV, in the DFT code. The learned potential PET-MAD searched for the face's reconstruction and the film's placing, and DFT relaxed the lowest that it found, with the ceramic's lower half held and the film's outer layers rigid. There is no dipole correction. Each material's crystal and surface energy, and an insulator's band edges, were calculated once beforehand, and aren't among this design's timed runs.", "check_against_measurements": {"summary": "The work of adhesion was compared with published wetting, mostly read at second hand (Samsonov 1980, Xiao 1996, Nicholas 1998, Frage 2002, and others). Nearly all is of liquid drops, whose works were divided by 0.78, the median ratio of the liquids' measured tensions to the calculated surface energies. Only six pairs on these crystals were scored, too few for a verdict. Changes between Ag, Cu, Co and Ni on TiN were 0.89 J/m² off, against 1.68 for predicting none. The one change of substrate was 2.7 J/m² off, against a single doubtful angle for Co on ZrN, so the least change is supported only for a change of metal. On TiN and TiC, Ag, Cu, Co and Sn came out 0.5 to 1.2 J/m² too high. Pairs that reacted in the laboratory or were disputed were left out, though some are allowed here, such as Co on TiC. The angle was not scored, and the height is unchecked. Those six are all on the rock salt structure. Two that were found later, Cu on Mo₂C and Ag on Ti₂SnC, were missed by 0.1 and 0.2 J/m². The second was calculated to wet fully, so its value is just twice silver's surface energy. The other structures are unchecked, as are films of Sb, Bi and compounds.", "properties": {"work of adhesion": {"bar": "missed, with an error in a change of 1.30 J/m² where at most 0.45 was allowed, on 4 independent changes where 8 were needed", "least_change_taken_as_resolved": "1.5 J/m²"}}}, "caution": "Some of these results are doubtful; see the notes after them.", "work_of_adhesion_J_per_m2": 1.03, "work_to_part_J_per_m2": 2.38, "work_to_part_before_sides_relax_J_per_m2": 2.7, "work_to_part_by_PET_MAD_J_per_m2": 1.96, "given_back_as_sides_relax_J_per_m2": {"film": 0.19, "ceramic": 0.13}, "contact_angle_degrees": 0, "metal_surface_energy_J_per_m2": 0.52, "ceramic_surface_energy_mean_of_both_faces_J_per_m2": 3.33, "first_layer_above_highest_ceramic_atom_angstrom": 1.69, "first_layer_to_nearest_ceramic_atom": {"In–V": {"least_angstrom": 2.78, "mean_angstrom": 2.85, "film_atoms": 10, "film_atoms_near_the_least": 10, "near_means_within_angstrom": 0.35}, "In–C": {"least_angstrom": 2.35, "mean_angstrom": 3.13, "film_atoms": 10, "film_atoms_near_the_least": 2, "near_means_within_angstrom": 0.35}}, "in_the_top_angstrom_of_a_cell_of_the_bare_face": "3 V and 2 C", "area_angstrom2": 89.2, "film_principal_strains": [0.0043, -0.065], "angle_as_laid_between_film_shortest_in_plane_bond_and_face_shortest_repeat_degrees": 60.8, "k_mesh": [4, 2, 1], "crystals": ["V₂C is indexed in Pbcn, with a = 4.503 Å, b = 5.727 Å, c = 4.994 Å, as DFT relaxed it. It started from the Crystallography Open Database's entry 1533881, which PET-MAD relaxed first."], "structure_relaxed_by_PET_MAD": {"cell_angstrom": [[6.724, 0.0, 0.0], [0.693, 13.264, 0.0], [0.0, 0.0, 29.497]], "elements": ["V", "V", "V", "V", "V", "V", "C", "C", "C", "C", "V", "V", "V", "V", "C", "C", "C", "C", "V", "V", "V", "V", "V", "V", "V", "V", "V", "V", "V", "V", "C", "C", "C", "C", "V", "V", "V", "V", "C", "C", "C", "C", "V", "V", "V", "V", "V", "V", "V", "V", "V", "V", "V", "V", "C", "C", "C", "C", "V", "V", "V", "V", "C", "C", "C", "C", "V", "V", "V", "V", "V", "V", "In", "In", "In", "In", "In", "In", "In", "In", "In", "In", "In", "In", "In", "In", "In", "In", "In", "In", "In", "In", "In", "In", "In", "In", "In", "In", "In", "In", "In", "In", "In", "In", "In", "In", "In", "In", "In", "In", "In", "In"], "positions_angstrom": [[2.548, 0.775, 5.5], [6.256, 7.407, 5.5], [5.268, 0.414, 6.039], [2.252, 7.047, 6.039], [4.353, 5.203, 6.28], [1.338, 11.836, 6.28], [2.402, 5.074, 6.149], [6.11, 11.706, 6.149], [3.93, 1.931, 6.113], [0.915, 8.563, 6.113], [0.477, 4.966, 6.545], [4.186, 11.598, 6.545], [2.511, 3.2, 6.836], [6.22, 9.832, 6.836], [0.526, 3.021, 6.844], [4.234, 9.653, 6.844], [5.784, 6.359, 6.992], [2.768, 12.991, 6.992], [5.3, 2.971, 7.198], [2.284, 9.604, 7.198], [0.631, 1.109, 7.429], [4.34, 7.741, 7.429], [3.469, 0.838, 7.928], [0.453, 7.47, 7.928], [2.506, 5.711, 8.219], [6.215, 12.343, 8.219], [5.359, 5.434, 8.692], [2.343, 12.066, 8.692], [0.711, 3.531, 8.929], [4.42, 10.163, 8.929], [5.45, 3.458, 9.151], [2.435, 10.09, 9.151], [0.234, 0.142, 9.151], [3.943, 6.774, 9.151], [3.465, 3.301, 9.323], [7.174, 9.933, 9.323], [5.571, 1.536, 9.708], [2.554, 8.17, 9.698], [2.088, 4.674, 9.881], [5.796, 11.304, 9.89], [3.593, 1.361, 9.89], [0.58, 7.992, 9.881], [1.616, 1.269, 10.121], [5.332, 7.91, 10.099], [0.683, 6.02, 10.375], [4.402, 12.659, 10.384], [3.516, 5.754, 10.805], [7.203, 12.394, 10.821], [5.55, 4.02, 11.1], [2.517, 10.665, 11.095], [1.671, 3.723, 11.594], [5.39, 10.366, 11.617], [3.7, 1.841, 11.853], [0.687, 8.483, 11.839], [6.95, 5.08, 12.076], [3.928, 11.716, 12.066], [1.725, 1.792, 12.144], [5.442, 8.426, 12.097], [6.477, 1.611, 12.237], [3.484, 8.258, 12.222], [5.554, 6.49, 12.593], [2.499, 13.112, 12.562], [5.067, 2.947, 12.826], [2.032, 9.582, 12.784], [3.596, 6.382, 12.82], [7.255, 12.98, 12.847], [1.667, 6.205, 12.886], [5.294, 12.846, 13.025], [3.704, 4.4, 13.103], [0.682, 10.99, 13.162], [6.508, 4.0, 13.639], [3.408, 10.661, 13.629], [10.158, 13.007, 15.309], [13.986, 13.59, 15.156], [11.433, 15.524, 14.916], [7.3, 16.36, 16.395], [12.454, 18.875, 15.447], [9.493, 18.035, 15.364], [11.158, 21.506, 15.146], [7.8, 21.102, 14.736], [12.982, 24.041, 15.367], [9.145, 23.755, 15.901], [6.881, 12.881, 18.209], [10.418, 12.807, 18.249], [8.704, 15.31, 18.717], [11.8, 15.638, 18.441], [9.721, 18.244, 18.378], [6.385, 18.49, 18.518], [8.027, 20.936, 17.734], [11.228, 20.897, 18.213], [9.476, 23.48, 18.735], [12.867, 23.433, 18.425], [9.129, 11.691, 21.297], [12.492, 11.691, 21.297], [10.613, 14.344, 21.297], [7.251, 14.344, 21.297], [12.096, 16.997, 21.297], [8.734, 16.997, 21.297], [10.218, 19.65, 21.297], [6.856, 19.65, 21.297], [11.701, 22.302, 21.297], [8.339, 22.302, 21.297], [8.828, 13.545, 23.997], [12.19, 13.545, 23.997], [10.312, 16.198, 23.997], [6.949, 16.198, 23.997], [11.795, 18.851, 23.997], [8.433, 18.851, 23.997], [9.916, 21.504, 23.997], [13.279, 21.504, 23.997], [11.4, 24.157, 23.997], [8.038, 24.157, 23.997]]}, "structure_relaxed_by_DFT": {"cell_angstrom": [[6.724, 0.0, 0.0], [0.693, 13.264, 0.0], [0.0, 0.0, 29.497]], "elements": ["V", "V", "V", "V", "V", "V", "C", "C", "C", "C", "V", "V", "V", "V", "C", "C", "C", "C", "V", "V", "V", "V", "V", "V", "V", "V", "V", "V", "V", "V", "C", "C", "C", "C", "V", "V", "V", "V", "C", "C", "C", "C", "V", "V", "V", "V", "V", "V", "V", "V", "V", "V", "V", "V", "C", "C", "C", "C", "V", "V", "V", "V", "C", "C", "C", "C", "V", "V", "V", "V", "V", "V", "In", "In", "In", "In", "In", "In", "In", "In", "In", "In", "In", "In", "In", "In", "In", "In", "In", "In", "In", "In", "In", "In", "In", "In", "In", "In", "In", "In", "In", "In", "In", "In", "In", "In", "In", "In", "In", "In", "In", "In"], "positions_angstrom": [[2.548, 0.775, 5.5], [6.256, 7.407, 5.5], [5.268, 0.414, 6.039], [2.252, 7.047, 6.039], [4.353, 5.203, 6.28], [1.338, 11.836, 6.28], [2.402, 5.074, 6.149], [6.11, 11.706, 6.149], [3.93, 1.931, 6.113], [0.915, 8.563, 6.113], [0.477, 4.966, 6.545], [4.186, 11.598, 6.545], [2.511, 3.2, 6.836], [6.22, 9.832, 6.836], [0.526, 3.021, 6.844], [4.234, 9.653, 6.844], [5.784, 6.359, 6.992], [2.768, 12.991, 6.992], [5.3, 2.971, 7.198], [2.284, 9.604, 7.198], [0.631, 1.109, 7.429], [4.34, 7.741, 7.429], [3.469, 0.838, 7.928], [0.453, 7.47, 7.928], [2.506, 5.711, 8.219], [6.215, 12.343, 8.219], [5.359, 5.434, 8.692], [2.343, 12.066, 8.692], [0.711, 3.531, 8.929], [4.42, 10.163, 8.929], [5.45, 3.458, 9.151], [2.435, 10.09, 9.151], [0.234, 0.142, 9.151], [3.943, 6.774, 9.151], [3.465, 3.301, 9.323], [7.174, 9.933, 9.323], [5.577, 1.538, 9.7], [2.557, 8.167, 9.686], [2.092, 4.683, 9.875], [5.799, 11.315, 9.882], [3.6, 1.375, 9.882], [0.585, 8.002, 9.876], [1.614, 1.287, 10.081], [5.33, 7.925, 10.067], [0.675, 6.026, 10.355], [4.391, 12.668, 10.362], [3.545, 5.738, 10.784], [7.229, 12.382, 10.802], [5.558, 4.026, 11.086], [2.533, 10.667, 11.076], [1.659, 3.714, 11.57], [5.37, 10.357, 11.582], [3.7, 1.855, 11.832], [0.684, 8.486, 11.818], [6.946, 5.078, 12.077], [3.927, 11.712, 12.058], [1.729, 1.801, 12.135], [5.442, 8.435, 12.097], [6.479, 1.611, 12.22], [3.48, 8.258, 12.2], [5.556, 6.515, 12.56], [2.518, 13.134, 12.53], [5.074, 2.962, 12.811], [2.027, 9.571, 12.765], [3.618, 6.395, 12.815], [7.283, 12.979, 12.826], [1.693, 6.162, 12.847], [5.316, 12.818, 12.981], [3.718, 4.427, 13.074], [0.711, 10.997, 13.116], [6.509, 3.984, 13.629], [3.398, 10.634, 13.599], [10.193, 12.984, 15.272], [14.068, 13.636, 15.087], [11.5, 15.478, 14.823], [7.31, 16.409, 16.385], [12.493, 18.898, 15.413], [9.517, 18.041, 15.317], [11.251, 21.491, 15.063], [7.88, 21.119, 14.671], [13.018, 24.061, 15.286], [9.15, 23.739, 15.833], [6.899, 12.914, 18.144], [10.443, 12.796, 18.191], [8.734, 15.29, 18.671], [11.794, 15.637, 18.373], [9.678, 18.234, 18.321], [6.298, 18.513, 18.497], [8.007, 20.931, 17.704], [11.182, 20.926, 18.171], [9.462, 23.514, 18.671], [12.877, 23.434, 18.335], [9.156, 11.688, 21.249], [12.518, 11.688, 21.249], [10.639, 14.341, 21.249], [7.277, 14.341, 21.249], [12.123, 16.994, 21.249], [8.76, 16.994, 21.249], [10.244, 19.647, 21.249], [6.882, 19.647, 21.249], [11.728, 22.3, 21.249], [8.365, 22.3, 21.249], [8.854, 13.543, 23.948], [12.216, 13.543, 23.948], [10.338, 16.196, 23.948], [6.976, 16.196, 23.948], [11.821, 18.849, 23.948], [8.459, 18.849, 23.948], [9.943, 21.502, 23.948], [13.305, 21.502, 23.948], [11.426, 24.154, 23.948], [8.064, 24.154, 23.948]]}, "work_of_adhesion_is_capped": "The calculated work to part is larger than the metal's own work of cohesion, so the work of adhesion is the latter. The work to part is the interface's, and a margin of under about 0.1 J/m² doesn't settle which would break first.", "notes_on_the_results": {"known_limit": "The work to part is the strained film's, while the metal's surface energy is the unstrained one. The contact angle, the cap on the work of adhesion and any interface energy therefore mix the two, and may be biased where the strain changes the film's area by over 5%, as it does in this cell. The size of that bias wasn't calculated. ", "warnings": ["The first layer's atoms have moved sideways against one another by 0.5 Å in rms, so that layer has turned or rearranged under the rest of the film, and the results are for that structure. In PET-MAD this placing takes 1.96 J/m² to part, against a median of 2.03 for all 16."]}, "run_times": ["search of a film's placings with PET-MAD (112 atoms): 91 s on 16 vCPUs (Intel Xeon).", "r²SCAN+rVV10 relaxation of a slab, 5 runs (40 to 112 atoms): 27 to 1,154 s each on 16 vCPUs (AMD EPYC, Intel Xeon)."]}